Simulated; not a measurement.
{"formula": "Mg4Ta2O9", "space_group": "P-3c1", "property": "the optical frequencies, with the atoms that move in each", "method": {"name": "lattice dynamics at Γ, starting from the crystal as relaxed in PBE", "program": "our DFT code", "run_in": "PBE", "as_run": ["Our DFT code calculated the vibrations at Γ by perturbation theory in PBE, for the relaxed crystal."], "in_general": "The harmonic frequencies at the zone centre of the primitive cell are calculated in the ground state's own method and magnetic order, for a metal or an insulator. They leave out the longitudinal shift, anharmonicity and the rest of the zone, so they can't show that a crystal is stable. Against 15 or more crystals' measurements, r²SCAN's and HSE06's highest frequency was typically 2 or 3% off, more if soft. Our DFT code gives the force constants, or VASP the forces on displaced atoms, from which our own scripts take them. The scripts impose the crystal's symmetry and the acoustic sum rule, and find the modes."}, "notes": ["Our DFT code calculated the vibrations at Γ by perturbation theory in PBE, for the relaxed crystal."], "values": {"lowest_optical_vibration_at_Γ_in_cm⁻¹": 72, "highest_vibration_at_Γ_without_the_longitudinal_shift_in_cm⁻¹": 786}, "structure": {"cell": {"a": 5.207, "c": 14.174}, "sites": [["Mg", "4d", "1/3", "2/3", 0.0166], ["Mg", "4d", "1/3", "2/3", 0.3087], ["Ta", "4c", 0, 0, 0.1428], ["O", "6f", 0.2879, 0, 0.25], ["O", "12g", 0.0287, 0.3453, 0.9152]], "relaxed_in": "PBE", "starting_structure": "a measured one from the Crystallography Open Database"}, "notes_on_the_results": {"notes": ["Optical vibrations at Γ in cm⁻¹, each with the element that has the largest share of its kinetic energy: 72 (×2, 71% Ta), 76 (×2, 66% Ta), 111 (×2, 89% Ta), 115 (85% Ta), 180 (73% Ta), 185 (55% Ta), 185 (63% Mg), 201 (×2, 54% O), 205 (90% Mg), 207 (66% Mg), 220 (×2, 48% Mg), 237 (60% Mg), 241 (×2, 88% O), 249 (×2, 86% O), 260 (90% Mg), 277 (78% O), 281 (×2, 52% O), 287 (×2, 50% O), 291 (×2, 58% Mg), 303 (81% Mg), 305 (×2, 49% Mg), 306 (×2, 55% O), 308 (71% Mg), 316 (×2, 55% O), 333 (67% Mg), 339 (×2, 75% Mg), 340 (×2, 80% Mg), 341 (92% O), 356 (×2, 65% Mg), 357 (84% O), 362 (×2, 86% O), 375 (84% O), 375 (98% O), 379 (×2, 54% O), 392 (×2, 76% O), 392 (86% O), 396 (×2, 69% O), 407 (×2, 80% O), 413 (98% O), 431 (96% O), 446 (97% O), 457 (×2, 96% O), 459 (×2, 96% O), 488 (64% O), 554 (×2, 96% O), 554 (×2, 97% O), 589 (79% O), 596 (×2, 93% O), 598 (×2, 93% O), 608 (97% O), 612 (94% O), 645 (×2, 94% O), 646 (×2, 94% O), 666 (86% O), 733 (99% O), 779 (94% O), 782 (96% O), 786 (97% O). In a polar crystal these are the transverse frequencies.", "Each element's frequency in cm⁻¹, if one of its atoms moved in every primitive cell, all in step, with the other atoms held, as a root mean square over sites and directions: Mg 314, Ta 222 and O 472. The root mean square of all the frequencies at Γ, with the three acoustic ones as zero, is 408 cm⁻¹."]}, "run_times": {"this_calculation": ["Our DFT code, PBE DFPT Γ-point phonons with their ground state (30 atoms, 36 k-points): 95 s on 16 vCPUs (AMD EPYC)."]}}